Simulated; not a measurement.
{"material": "amorphous Sb₅₇Ga₅Se₃₈", "nominal_atomic_percent": {"Ga": 5.0, "Sb": 57.0, "Se": 38.0}, "how_its_cells_were_made": "A learned potential (a NEP) cooled 6 melts of about 100 atoms (starting temperature 1200 K) at 0.7 K/ps, under 0.3 GPa, and another, PET-MAD, annealed them. VASP, in r²SCAN+rVV10 without spin, then relaxed each glass's atoms and volume at 0 K. The melts were cooled under a load, which was chosen to bring six trial glasses near their measured densities. So fast a quench leaves more disorder than a real glass has, and the composition may really crystallise or unmix.", "cell": "Number 1 of 6. One cell's values scatter about the glass's.", "atoms_in_the_cell": {"Ga": 5, "Sb": 57, "Se": 38}, "structure": {"method": "A learned potential's quench, last relaxed in r²SCAN+rVV10 by our DFT code.", "cubic_cell_side_angstrom": 14.499, "positions_angstrom": {"Ga": [[4.18, 0.8, 10.35], [9.18, 3.95, 8.61], [11.4, 11.85, 7.54], [0.39, 11.44, 7.04], [13.73, 13.36, 10.22]], "Sb": [[11.46, 8.56, 4.74], [6.95, 1.06, 4.65], [7.01, 8.05, 8.63], [5.06, 8.26, 4.1], [12.06, 1.1, 3.77], [0.65, 8.25, 1.17], [5.51, 10.94, 3.04], [10.87, 7.47, 1.91], [11.66, 2.52, 6.29], [7.82, 2.63, 14.48], [9.59, 11.16, 2.36], [5.92, 4.3, 3.58], [2.6, 9.62, 9.16], [4.76, 6.37, 1.88], [10.78, 2.91, 10.48], [7.08, 9.7, 11.14], [8.84, 4.65, 2.8], [5.13, 11.39, 8.82], [11.44, 3.43, 2.17], [2.63, 4.62, 2.87], [10.24, 12.31, 11.44], [1.1, 1.34, 1.05], [13.25, 3.82, 9.27], [0.49, 0.75, 6.38], [11.03, 5.66, 13.96], [4.33, 13.22, 6.68], [12.45, 11.03, 2.66], [12.58, 6.48, 8.23], [10.01, 6.84, 11.51], [1.38, 0.06, 12.83], [8.22, 5.46, 0.13], [10.87, 13.99, 14.09], [0.18, 7.36, 4.86], [0.42, 11.99, 13.76], [10.68, 2.46, 14.01], [3.23, 1.56, 6.07], [0.35, 7.68, 11.88], [5.2, 13.67, 13.37], [3.24, 4.13, 9.08], [13.18, 13.39, 1.15], [1.11, 3.73, 12.71], [4.07, 10.22, 0.69], [8.49, 13.61, 1.23], [10.13, 0.22, 9.61], [8.31, 8.75, 1.32], [5.66, 3.42, 7.48], [3.98, 6.95, 11.53], [7.56, 13.12, 8.74], [14.44, 5.74, 2.4], [1.52, 4.18, 6.8], [9.91, 6.13, 5.34], [12.51, 9.25, 0.41], [3.18, 0.25, 3.46], [7.3, 2.15, 11.64], [3.14, 11.96, 4.37], [9.19, 10.45, 5.1], [7.06, 12.93, 5.86]], "Se": [[13.88, 3.03, 0.03], [12.7, 11.54, 11.41], [1.18, 12.56, 9.06], [1.05, 7.29, 9.44], [9.37, 9.18, 12.45], [6.11, 5.6, 5.81], [9.09, 2.79, 6.46], [4.78, 2.27, 12.17], [3.99, 13.01, 11.14], [2.16, 9.84, 6.6], [9.93, 6.26, 8.06], [12.95, 10.08, 7.37], [6.25, 7.67, 12.51], [7.0, 4.6, 9.42], [6.3, 9.87, 6.95], [7.57, 14.09, 12.33], [12.23, 4.9, 5.36], [2.77, 9.15, 12.17], [12.01, 7.97, 10.34], [6.02, 0.93, 8.83], [13.57, 5.02, 11.59], [13.67, 0.78, 11.68], [9.59, 11.09, 8.95], [6.09, 11.26, 13.82], [2.54, 12.32, 0.88], [2.53, 6.23, 5.63], [0.13, 12.99, 5.18], [7.67, 7.98, 3.77], [1.05, 9.39, 3.49], [12.3, 14.03, 8.35], [14.47, 2.16, 4.21], [2.23, 1.76, 9.37], [5.57, 0.44, 2.53], [10.62, 12.65, 5.45], [3.02, 3.11, 0.65], [1.74, 6.08, 13.57], [4.44, 7.53, 8.9], [9.1, 0.74, 3.17]]}}, "density": {"method": "The volume that VASP's r²SCAN+rVV10 gave after the learned potential's quench.", "known_error": "It was about 4% under the measured density in 32 chalcogenide glasses and films.", "g_per_cm3": 5.61}, "thermal_conductivity": {"method": "Calculated by the harmonic theory of Allen and Feldman, in r²SCAN+rVV10 without spin, by our plane-wave PAW DFT code. That relaxed the cell's atoms again at its volume, to 0.003 eV/Å, and found its force constants by perturbation theory, at 420 eV and Γ. They were interpolated to 4×4×4 wavevectors. The long-ranged forces of the Born charges are left out in this cell, where the filled and empty levels at that k-point, which may be a defect's, lie within 0.5 eV, and the levels there are smeared by 0.05 eV. A mode's diffusivity sums its couplings to the others by the heat flux, and we gave that sum's delta function a Gaussian's standard deviation of 0.33 meV, which is four spacings of the lower half of the modes. The modes have Bose–Einstein statistics, and the structure is frozen at every temperature. Anharmonicity, the long free paths of sound waves, any electrons' heat and a film's interfaces are left out.", "known_error": "It usually reads low, and it failed its check on changes. For about 35 chalcogenide glasses and films at room temperature, it gave a median of about 0.75 of the measured value, and 0.6 to 1.15 for eight in ten. Most bulk selenides read about 0.7, as did Ge₂Sb₂Te₅, the best-measured film, while one laboratory's films and two Te-rich glasses mostly read high. It followed the changes among bulk Ge–Ga–Se glasses, but among like tellurides it did worse than assuming none. Other temperatures are unchecked, and many such glasses soften or crystallise below 600 K.", "at_300_k_w_per_m_k": 0.161, "along_x_y_and_z_at_300_k_w_per_m_k": [0.164, 0.155, 0.165], "by_temperature_w_per_m_k": {"100 K": 0.15, "150 K": 0.157, "200 K": 0.159, "250 K": 0.161, "300 K": 0.161, "400 K": 0.162, "500 K": 0.162, "600 K": 0.163}}, "run_times": ["r²SCAN+rVV10 relaxation, perturbation theory and Allen–Feldman sums in our DFT code (100 atoms): 3,682 s on 16 vCPUs (AMD EPYC)."]}